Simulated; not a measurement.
{"formula": "C18H30F2O2P2", "space_group": "P-1", "property": "electric field gradients and quadrupole couplings", "method": {"name": "r²SCAN+rVV10", "program": "dft", "known_error": "In our tests on 74 crystals, 83 quadrupole couplings of various elements lay typically 10% from the measured ones, and within 25% four times in five, though small ones can be far off."}, "notes": ["The gradients are for atoms at rest. Vzz is the tensor's principal value of largest size. A coupling is the size of eQVzz/h, for the isotope's tabulated quadrupole moment Q (Stone, IAEA, INDC(NDS)-0833, 2021). A site's number counts its element's sites in the structure's order.", "Our tests had no ²H. Where water or a CH₃, NH₃ or NH₄ group turns, a measured coupling is an average, and can be far smaller.", "The remaining notes are on the crystal's structure and ground state.", "In a crystal of molecules, the gap in r²SCAN+rVV10 was typically 35 to 45% narrower than by G₀W₀ in our tests."], "caution": "Some of these results are doubtful; see the notes after them.", "values": {"sites": {"C1": {"Vzz_1e21_V_per_m2": 0.75, "asymmetry": 0.29}, "C2": {"Vzz_1e21_V_per_m2": -2.54, "asymmetry": 0.5}, "C3": {"Vzz_1e21_V_per_m2": 1.16, "asymmetry": 0.09}, "C4": {"Vzz_1e21_V_per_m2": 4.33, "asymmetry": 0.58}, "C5": {"Vzz_1e21_V_per_m2": 0.88, "asymmetry": 1.0}, "C6": {"Vzz_1e21_V_per_m2": 0.89, "asymmetry": 0.13}, "C7": {"Vzz_1e21_V_per_m2": 0.72, "asymmetry": 0.18}, "C8": {"Vzz_1e21_V_per_m2": 0.69, "asymmetry": 0.7}, "C9": {"Vzz_1e21_V_per_m2": 0.73, "asymmetry": 0.06}, "H1": {"Vzz_1e21_V_per_m2": 2.82, "asymmetry": 0.03, "isotope": "2H", "quadrupole_coupling_size_MHz": 0.195, "highest_NQR_line_MHz": 0.148}, "H2": {"Vzz_1e21_V_per_m2": 2.78, "asymmetry": 0.03, "isotope": "2H", "quadrupole_coupling_size_MHz": 0.192, "highest_NQR_line_MHz": 0.145}, "H3": {"Vzz_1e21_V_per_m2": 2.78, "asymmetry": 0.03, "isotope": "2H", "quadrupole_coupling_size_MHz": 0.192, "highest_NQR_line_MHz": 0.146}, "H4": {"Vzz_1e21_V_per_m2": 3.54, "asymmetry": 0.13, "isotope": "2H", "quadrupole_coupling_size_MHz": 0.244, "highest_NQR_line_MHz": 0.191}, "H5": {"Vzz_1e21_V_per_m2": 2.74, "asymmetry": 0.04, "isotope": "2H", "quadrupole_coupling_size_MHz": 0.19, "highest_NQR_line_MHz": 0.144}, "H6": {"Vzz_1e21_V_per_m2": 2.76, "asymmetry": 0.03, "isotope": "2H", "quadrupole_coupling_size_MHz": 0.19, "highest_NQR_line_MHz": 0.144}, "H7": {"Vzz_1e21_V_per_m2": 2.76, "asymmetry": 0.03, "isotope": "2H", "quadrupole_coupling_size_MHz": 0.191, "highest_NQR_line_MHz": 0.144}, "H8": {"Vzz_1e21_V_per_m2": 2.78, "asymmetry": 0.02, "isotope": "2H", "quadrupole_coupling_size_MHz": 0.192, "highest_NQR_line_MHz": 0.145}, "H9": {"Vzz_1e21_V_per_m2": 2.77, "asymmetry": 0.03, "isotope": "2H", "quadrupole_coupling_size_MHz": 0.192, "highest_NQR_line_MHz": 0.145}, "H10": {"Vzz_1e21_V_per_m2": 2.82, "asymmetry": 0.03, "isotope": "2H", "quadrupole_coupling_size_MHz": 0.195, "highest_NQR_line_MHz": 0.148}, "H11": {"Vzz_1e21_V_per_m2": 2.81, "asymmetry": 0.03, "isotope": "2H", "quadrupole_coupling_size_MHz": 0.194, "highest_NQR_line_MHz": 0.147}, "H12": {"Vzz_1e21_V_per_m2": 2.83, "asymmetry": 0.04, "isotope": "2H", "quadrupole_coupling_size_MHz": 0.196, "highest_NQR_line_MHz": 0.149}, "H13": {"Vzz_1e21_V_per_m2": 2.69, "asymmetry": 0.01, "isotope": "2H", "quadrupole_coupling_size_MHz": 0.186, "highest_NQR_line_MHz": 0.14}, "H14": {"Vzz_1e21_V_per_m2": 2.8, "asymmetry": 0.03, "isotope": "2H", "quadrupole_coupling_size_MHz": 0.193, "highest_NQR_line_MHz": 0.146}, "H15": {"Vzz_1e21_V_per_m2": 2.74, "asymmetry": 0.03, "isotope": "2H", "quadrupole_coupling_size_MHz": 0.189, "highest_NQR_line_MHz": 0.143}, "P": {"Vzz_1e21_V_per_m2": -12.3, "asymmetry": 0.42}, "O": {"Vzz_1e21_V_per_m2": 15.6, "asymmetry": 0.76, "Vzz_axis": "at 44° to the line to its nearest atom, an H", "isotope": "17O", "quadrupole_coupling_size_MHz": 9.65, "highest_NQR_line_MHz": 2.66}, "F": {"Vzz_1e21_V_per_m2": 27.9, "asymmetry": 0.17}}}, "structure": {"cell": {"a": 6.894, "b": 8.372, "c": 8.492, "alpha": 95.32, "beta": 101.61, "gamma": 105.68}, "sites": [["C", "2i", 0.0457, 0.457, 0.2804], ["C", "2i", 0.0584, 0.0789, 0.6624], ["C", "2i", 0.0849, 0.0831, 0.3784], ["C", "2i", 0.1381, 0.156, 0.5411], ["C", "2i", 0.24, 0.4086, 0.2657], ["C", "2i", 0.3344, 0.488, 0.1331], ["C", "2i", 0.3907, 0.9485, 0.1759], ["C", "2i", 0.4285, 0.1365, 0.2248], ["C", "2i", 0.419, 0.797, 0.6105], ["H", "2i", 0.0145, 0.5905, 0.6183], ["H", "2i", 0.077, 0.5921, 0.831], ["H", "2i", 0.0797, 0.5938, 0.2999], ["H", "2i", 0.0718, 0.0981, 0.8928], ["H", "2i", 0.2315, 0.4384, 0.0126], ["H", "2i", 0.2883, 0.9017, 0.0545], ["H", "2i", 0.2771, 0.8322, 0.6097], ["H", "2i", 0.3549, 0.4501, 0.3815], ["H", "2i", 0.319, 0.8772, 0.2616], ["H", "2i", 0.3623, 0.6237, 0.1555], ["H", "2i", 0.3762, 0.6605, 0.5815], ["H", "2i", 0.4834, 0.4668, 0.1322], ["H", "2i", 0.4904, 0.2019, 0.1312], ["H", "2i", 0.4849, 0.8508, 0.5138], ["H", "2i", 0.4626, 0.0786, 0.8238], ["P", "2i", 0.1737, 0.1779, 0.2096], ["O", "2i", 0.1278, 0.1662, 0.8152], ["F", "2i", 0.2757, 0.3105, 0.5893]], "relaxed_in": "r²SCAN+rVV10", "starting_structure": "a measured one from the Crystallography Open Database"}, "ground_state": {"method": "r²SCAN+rVV10", "program": "dft", "energy_above_hull_meV_per_atom": 159, "magnetic_order": "none"}, "notes_on_the_results": {"notes": ["By Löwdin's projections, O's p orbital along the axis of Vzz holds 1.32 electrons, and the two across it 1.76 each on average. These counts move charge from anions to cations, so they compare only between sites with like neighbours, and to about 0.03 electron. In our tests such counts followed large changes of a gradient, but not always those of about 10%.", "Where the asymmetry is near 1, Vzz's sign and axis say little.", "The remaining notes are on the crystal's structure and ground state.", "Its volume ends 8% smaller than in the measured structure from which it began. The calculation leaves out thermal and zero-point expansion."]}, "run_times": {"this_property": ["r²SCAN+rVV10 single point with electric field gradients (54 atoms, 96 k-points): 17 s on 16 vCPUs (AMD EPYC).", "r²SCAN+rVV10 single point (54 atoms, 96 k-points): 38 s on 16 vCPUs (Intel Xeon).", "Together these used 15 vCPU-minutes."]}}